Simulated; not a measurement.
{"film": "amorphous SiO₂", "guest": "Sb", "charge": "0", "method": "Plane-wave PAW DFT in our DFT code, at Γ, in fixed periodic cells with one added atom of the guest. Many starts were proposed by a learned potential, and r²SCAN found every structure here, with a cutoff of 330 eV, coarse grids and a held total spin. Energies are single points at those structures, with a free spin and the program's search for lower electronic states, in r²SCAN, r²SCAN+rVV10 and PBEsol at 570 eV, and in HSE06 and DD-PBE0 at 510 eV. (The cutoffs are smooth, and the program's warnings quote their upper ends, 10% higher.) Another method may prefer another site, spin or path than r²SCAN's. DD-PBE0 is PBE0 with 1/ε∞ of exact exchange, here 0.47. A full shell with a wide gap was tested for a magnetic state only in r²SCAN. There is no spin–orbit coupling, and no thermal or zero-point term. A cell's highest filled and lowest empty Kohn–Sham levels are given where they lie at the guest, shifted for its images, which can put them outside the gap.", "cells": "The film is modelled by 6 periodic cells, with no surface, which were chosen from 12 for a low energy, a wide gap and few dangling bonds. First the learned potential PET-MAD-S 1.6 quenched them from the melt at a median rate of about 80 K/ps, with springs to keep hot anions from pairing. r²SCAN, in an earlier build of our DFT code, then aged each by keeping whichever of over 100 local disturbances lowered it, and r²SCAN+rVV10 relaxed it to zero stress. This record uses 4 of them.", "check_against_measurements": "This film and charge haven't been checked. In the method's main check, which it missed, singly charged ions' barriers in SiO₂ and As₂Se₃ were about a quarter too low. Six looser comparisons were from 56% too low to 31% too high, and four disputed or doubtful measurements were missed by factors of 2 to 9.", "known_errors": "Cells' barriers scatter by a median 21% of their mean. A missed chain leaves a barrier too high, and a missed site too low. Searched twice as hard from another seed, 11 barriers under 2.8 eV moved by a mean of 7% (37% at worst). Higher ones are usually too high: 11 moved by a mean of 12% (39% at worst), mostly downwards. The RPA, at r²SCAN's structures, differed from 113 full shells' barriers by a mean of 4%, and VASP's r²SCAN from 14 barriers by 1%. In cells four times as large, 9 barriers at charge +1 moved by a mean of 1.4%, and 3 other saddles weren't found again. Real films have rarer and deeper traps, and other defects, than a few small cells do.", "film_alone": {"atoms_in_a_cell": {"O": 72, "Si": 36}, "density_g_per_cm3": 2.24, "r²SCAN_permittivity_at_Γ_as_a_median_of_three_cells": {"static": 3.82, "optical": 2.14}, "gap_at_Γ_eV": {"r²SCAN": 6.39, "r²SCAN+rVV10": 6.27, "PBEsol": 5.66, "HSE06": 7.5, "DD-PBE0": 10.58}}, "definitions": "A cell's barrier is the highest top on the lowest chain of hops found that takes the guest from its lowest site to a site at least 10 Å away, and counts from the lowest site. The search, in r²SCAN, pulled the guest from the low sites in many directions, ran elastic bands between some of them, converged the saddles that mattered, and relaxed to both sides of each. The other methods were run only at the first site and r²SCAN's one or two highest tops, so they can miss their own highest. It's that atom's own barrier, with no field and no other defect. The charge is the whole cell's, and the barrier has no correction for its images. The film's strain energy is that of its atoms as they stand, with the guest taken away, over the untouched film. Its lasting change compares the last site with the first, each emptied and relaxed. Two of the film's atoms count as bonded up to 0.33 Å over their covalent radii's sum, unless both are Si, Ge, B or P and they share two or more N, O or C neighbours. A bond is listed as broken or made only if their distance also changes by over 0.5 Å, and a metal's contacts with metals, Si or Ge aren't listed.", "this_charge's_mean_energy_over_the_stablest_at_mid-gap_eV": {"r²SCAN": 0.0, "HSE06": 0.0}, "mean_barrier_eV": {"r²SCAN": 1.67, "r²SCAN+rVV10": 1.62, "PBEsol": 1.46, "HSE06": 1.73, "DD-PBE0": 1.73}, "methods_spread_percent_of_r²SCAN's": 16, "methods_agree_on_the_cells'_order": true, "rates": {"about": "log₁₀ of the rate a second of such a move, from each method's mean barrier, with an assumed prefactor of 10¹³ a second, no field, and the film and the charge unchanged. An error of 0.2 eV is 1.5 powers of ten at 400 °C.", "100 °C": {"r²SCAN": -9.6, "r²SCAN+rVV10": -8.9, "PBEsol": -6.7, "HSE06": -10.4, "DD-PBE0": -10.4, "r²SCAN's_slowest_and_fastest_cells": [-22.2, -1.8]}, "400 °C": {"r²SCAN": 0.5, "r²SCAN+rVV10": 0.9, "PBEsol": 2.1, "HSE06": 0.0, "DD-PBE0": 0.0, "r²SCAN's_slowest_and_fastest_cells": [-6.5, 4.8]}}, "by_cell": {"cell 1": {"search": "72 pulls and 12 bands met 35 sites and 9 converged saddles, in 3,097 force calls, until nothing was left to try.", "barrier_eV": {"r²SCAN": 1.58, "r²SCAN+rVV10": 1.55, "PBEsol": 1.49, "HSE06": 1.62, "DD-PBE0": 1.62}, "r²SCAN": {"lowest_site": {"film's_bonds_changed": {"broken": {"Si–O": 1}}, "neighbours_Å": "O 2.01, Si 2.55", "guest's_Bader_charge_e": 0.72, "cell's_moment_μB": 1.0, "guest's_Hirshfeld_moment_μB": 0.77, "highest_filled_level": {"over_the_film's_valence_edge_eV": 2.98, "share_on_the_guest": 0.68}, "lowest_empty_level": {"over_the_film's_valence_edge_eV": 4.68, "share_on_the_guest": 0.67}, "film's_strain_energy_eV": 5.32, "atoms_within_3.6_Å_of_the_guest_xyz": "O -1.80 -0.85 -0.25; Si -1.36 2.03 -0.75; O 1.97 2.10 0.05; Si -2.03 -2.40 -0.55; O -0.58 -3.05 -0.91; O -0.23 3.14 -1.16; O 0.36 -0.05 3.35; O -2.20 1.62 -2.06; O -1.44 -1.77 2.70"}, "highest_top": {"distance_from_the_lowest_site_Å": 2.0, "film's_bonds_changed_since_then": {"made": {"Si–O": 1}}, "neighbours_Å": "O 2.34", "guest's_Bader_charge_e": 0.24, "cell's_moment_μB": 1.0, "guest's_Hirshfeld_moment_μB": 0.85, "highest_filled_level": {"over_the_film's_valence_edge_eV": 3.46, "share_on_the_guest": 0.55}, "lowest_empty_level": {"over_the_film's_valence_edge_eV": 4.81, "share_on_the_guest": 0.55}, "film's_strain_energy_eV": 1.44, "atoms_within_3.6_Å_of_the_guest_xyz": "O -1.81 -0.08 1.48; Si -1.94 1.65 1.08; O -0.05 -0.23 -2.95; O -1.21 -2.62 1.28; Si -2.46 -1.61 1.32; O -0.94 2.96 1.04; O 1.39 2.32 2.11; O -2.96 1.75 -0.16; O 1.93 1.48 -2.60"}, "hops": [{"top_eV": 1.58, "neighbours_at_the_top_Å": "O 2.34", "next_site_eV": 0.33, "neighbours_there_Å": "none (the nearest is O at 3.12)", "guest_moves_Å": 2.4, "film's_largest_move_Å": 1.2}, {"top_eV": 1.13, "top_is": "the highest point of a pull or a band, as no saddle converged", "neighbours_at_the_top_Å": "O 2.62", "next_site_eV": 0.81, "neighbours_there_Å": "none (the nearest is O at 2.72)", "guest_moves_Å": 5.2, "film's_largest_move_Å": 0.3, "lesser_sites_passed": 1}, {"top_eV": 0.94, "neighbours_at_the_top_Å": "none (the nearest is O at 2.80)", "next_site_eV": 1.05, "neighbours_there_Å": "O 2.40, O 2.50", "guest_moves_Å": 2.1, "film's_largest_move_Å": 0.3}, {"top_eV": 1.09, "neighbours_at_the_top_Å": "none (the nearest is O at 2.81)", "next_site_eV": 0.04, "neighbours_there_Å": "none (the nearest is O at 3.04)", "guest_moves_Å": 3.5, "film's_largest_move_Å": 0.2}, {"top_eV": 0.46, "neighbours_at_the_top_Å": "none (the nearest is O at 3.02)", "next_site_eV": 0.18, "neighbours_there_Å": "none (the nearest is O at 3.08)", "guest_moves_Å": 4.9, "film's_largest_move_Å": 0.2}], "film's_bonds_changed_at_the_end": {"made": {"Si–O": 1}}, "lasting_change_in_the_film_eV": 0.0}}, "cell 2": {"search": "118 pulls and 2 bands met 8 sites and 5 converged saddles, in 2,326 force calls, until nothing was left to try.", "barrier_eV": {"r²SCAN": 2.61, "r²SCAN+rVV10": 2.55, "PBEsol": 2.17, "HSE06": 2.65, "DD-PBE0": 2.63}, "r²SCAN": {"lowest_site": {"film's_bonds_changed": "none", "neighbours_Å": "none (the nearest is O at 3.58)", "guest's_Bader_charge_e": 0.09, "cell's_moment_μB": 3.0, "guest's_Hirshfeld_moment_μB": 2.6, "highest_filled_level": {"over_the_film's_valence_edge_eV": 2.73, "share_on_the_guest": 0.82}, "lowest_empty_level": {"over_the_film's_valence_edge_eV": 5.12, "share_on_the_guest": 0.77}, "film's_strain_energy_eV": 0.01, "atoms_within_3.6_Å_of_the_guest_xyz": "O -1.36 3.30 -0.29"}, "highest_top": {"distance_from_the_lowest_site_Å": 3.9, "film's_bonds_changed_since_then": "none", "neighbours_Å": "Si 2.89", "guest's_Bader_charge_e": 0.17, "cell's_moment_μB": 3.0, "guest's_Hirshfeld_moment_μB": 2.17, "highest_filled_level": {"over_the_film's_valence_edge_eV": 3.88, "share_on_the_guest": 0.55}, "lowest_empty_level": {"over_the_film's_valence_edge_eV": 5.1, "share_on_the_guest": 0.73}, "film's_strain_energy_eV": 1.18, "atoms_within_3.6_Å_of_the_guest_xyz": "O 0.90 -2.57 0.20; O -2.59 0.86 0.24; O 2.70 -0.66 0.12; Si -1.81 2.26 -0.08; O -1.09 2.43 -1.54; O -0.82 2.80 1.09; Si 2.49 -2.26 -0.02; O 2.61 1.99 -0.76; Si 3.33 0.82 0.12; O -1.57 -3.09 -0.89"}, "hops": [{"top_eV": 2.61, "neighbours_at_the_top_Å": "Si 2.89", "next_site_eV": 0.96, "neighbours_there_Å": "none (the nearest is O at 2.93)", "guest_moves_Å": 6.3, "film's_largest_move_Å": 0.7}, {"top_eV": 1.34, "neighbours_at_the_top_Å": "none (the nearest is O at 2.82)", "next_site_eV": 0.0, "neighbours_there_Å": "none (the nearest is O at 3.58)", "guest_moves_Å": 5.3, "film's_largest_move_Å": 0.7}], "film's_bonds_changed_at_the_end": "none", "lasting_change_in_the_film_eV": 0.0}}, "cell 3": {"search": "339 pulls and 25 bands met 69 sites and 21 converged saddles, in 9,744 force calls, of which the last 3,712 gained little or nothing.", "barrier_eV": {"r²SCAN": 1.38, "r²SCAN+rVV10": 1.35, "PBEsol": 1.29, "HSE06": 1.47, "DD-PBE0": 1.56}, "r²SCAN": {"lowest_site": {"film's_bonds_changed": {"broken": {"Si–O": 1}}, "neighbours_Å": "O 1.99, Si 2.57", "guest's_Bader_charge_e": 0.78, "cell's_moment_μB": 1.0, "guest's_Hirshfeld_moment_μB": 0.78, "highest_filled_level": {"over_the_film's_valence_edge_eV": 2.67, "share_on_the_guest": 0.71}, "lowest_empty_level": {"over_the_film's_valence_edge_eV": 4.43, "share_on_the_guest": 0.68}, "film's_strain_energy_eV": 5.24, "atoms_within_3.6_Å_of_the_guest_xyz": "O -1.11 -0.35 1.62; Si -1.89 1.43 -1.00; Si -2.57 -0.99 1.76; O -2.26 2.60 0.08; O 0.89 1.33 -3.07; O -3.09 -1.59 0.33; O -1.35 2.29 -2.28; O 0.03 -3.32 -1.25; O 2.14 -1.02 -2.66; O -3.20 0.65 -1.51"}, "highest_top": {"distance_from_the_lowest_site_Å": 4.6, "film's_bonds_changed_since_then": {"made": {"Si–O": 1}}, "neighbours_Å": "O 2.25", "guest's_Bader_charge_e": 0.23, "cell's_moment_μB": 1.0, "guest's_Hirshfeld_moment_μB": 0.86, "highest_filled_level": {"over_the_film's_valence_edge_eV": 3.44, "share_on_the_guest": 0.6}, "lowest_empty_level": {"over_the_film's_valence_edge_eV": 4.98, "share_on_the_guest": 0.56}, "film's_strain_energy_eV": 1.11, "atoms_within_3.6_Å_of_the_guest_xyz": "O 1.54 -1.36 -0.92; Si 2.36 0.07 -1.47; O 0.56 1.27 2.86; O 1.49 0.37 -2.79; O -2.90 1.69 -0.50; O 0.99 -1.36 2.96; Si 1.85 -2.90 -0.46; O 2.98 1.50 -0.99"}, "hops": [{"top_eV": 1.2, "neighbours_at_the_top_Å": "O 2.23", "next_site_eV": 1.02, "neighbours_there_Å": "O 2.40, O 2.61", "guest_moves_Å": 1.4, "film's_largest_move_Å": 1.5}, {"top_eV": 0.85, "neighbours_at_the_top_Å": "none (the nearest is O at 2.86)", "next_site_eV": 0.39, "neighbours_there_Å": "none (the nearest is O at 2.98)", "guest_moves_Å": 4.7, "film's_largest_move_Å": 0.2}, {"top_eV": 1.38, "neighbours_at_the_top_Å": "O 2.25", "next_site_eV": 1.0, "neighbours_there_Å": "O 2.03, Si 2.54", "guest_moves_Å": 1.8, "film's_largest_move_Å": 1.6}, {"top_eV": 1.32, "neighbours_at_the_top_Å": "O 2.10, Si 2.51", "next_site_eV": 0.12, "neighbours_there_Å": "none (the nearest is O at 3.28)", "guest_moves_Å": 4.1, "film's_largest_move_Å": 1.5, "lesser_sites_passed": 3}, {"top_eV": 1.29, "neighbours_at_the_top_Å": "Si 2.95", "next_site_eV": 0.36, "neighbours_there_Å": "O 2.04, Si 2.54", "guest_moves_Å": 2.0, "film's_largest_move_Å": 1.0}, {"top_eV": 1.06, "neighbours_at_the_top_Å": "O 1.99, Si 2.55", "next_site_eV": 0.95, "neighbours_there_Å": "O 1.97, Si 2.58", "guest_moves_Å": 3.1, "film's_largest_move_Å": 1.3}], "film's_bonds_changed_at_the_end": {"broken": {"Si–O": 1}, "made": {"Si–O": 1}}, "lasting_change_in_the_film_eV": 0.0}}, "cell 4": {"search": "59 pulls and 1 bands met 11 sites and 3 converged saddles, in 1,623 force calls, until nothing was left to try.", "barrier_eV": {"r²SCAN": 1.1, "r²SCAN+rVV10": 1.03, "PBEsol": 0.9, "HSE06": 1.18, "DD-PBE0": 1.13}, "r²SCAN": {"lowest_site": {"film's_bonds_changed": "none", "neighbours_Å": "none (the nearest is O at 3.66)", "guest's_Bader_charge_e": 0.08, "cell's_moment_μB": 3.0, "guest's_Hirshfeld_moment_μB": 2.69, "highest_filled_level": {"over_the_film's_valence_edge_eV": 2.79, "share_on_the_guest": 0.85}, "lowest_empty_level": {"over_the_film's_valence_edge_eV": 5.29, "share_on_the_guest": 0.82}, "film's_strain_energy_eV": 0.0, "atoms_within_3.6_Å_of_the_guest_xyz": ""}, "highest_top": {"distance_from_the_lowest_site_Å": 5.5, "film's_bonds_changed_since_then": "none", "neighbours_Å": "none (the nearest is O at 2.89)", "guest's_Bader_charge_e": 0.12, "cell's_moment_μB": 3.0, "guest's_Hirshfeld_moment_μB": 2.38, "highest_filled_level": {"over_the_film's_valence_edge_eV": 3.62, "share_on_the_guest": 0.66}, "lowest_empty_level": {"over_the_film's_valence_edge_eV": 5.21, "share_on_the_guest": 0.76}, "film's_strain_energy_eV": 0.33, "atoms_within_3.6_Å_of_the_guest_xyz": "O 2.03 -1.12 -1.72; O -2.52 0.16 1.61; O 2.98 0.82 0.19; O -1.50 2.54 0.97; O -2.41 -2.25 0.65; Si 3.21 -0.27 -1.01; Si -2.84 1.63 1.05; O -2.32 -1.80 -2.00; Si -2.62 -1.40 2.00"}, "hops": [{"top_eV": 1.1, "neighbours_at_the_top_Å": "none (the nearest is O at 2.89)", "next_site_eV": 0.42, "neighbours_there_Å": "none (the nearest is O at 3.12)", "guest_moves_Å": 8.8, "film's_largest_move_Å": 0.4}, {"top_eV": 0.74, "neighbours_at_the_top_Å": "none (the nearest is O at 2.82)", "next_site_eV": 0.0, "neighbours_there_Å": "none (the nearest is O at 3.66)", "guest_moves_Å": 6.4, "film's_largest_move_Å": 0.4}], "film's_bonds_changed_at_the_end": "none", "lasting_change_in_the_film_eV": 0.0}}}, "run_times": ["further relaxations at one charge, in r²SCAN at the searches' cutoff, in our DFT code, 3 runs (109 atoms): 101 to 156 s each on one H200.", "a stretch of the search for hops, in r²SCAN at the searches' cutoff, in our DFT code, 3 runs (109 atoms): 270 to 2,906 s each on one H200.", "single points in r²SCAN, with the search for lower states, in our DFT code, 10 runs (108 to 109 atoms): 100 to 933 s each on 8 vCPUs (AMD EPYC).", "single points in r²SCAN, then r²SCAN+rVV10, then PBEsol, with the search for lower states, in our DFT code, 9 runs (109 atoms): 172 to 462 s each on 8 vCPUs (AMD EPYC, Intel Xeon).", "single points in HSE06, then DD-PBE0, with the search for lower states, in our DFT code, 9 runs (109 atoms): 21 to 35 s each on one H200.", "relaxations of the film with the guest taken out, in r²SCAN at the searches' cutoff, in our DFT code, 4 runs (108 atoms): 47 to 389 s each on 4 vCPUs (AMD EPYC, Intel Xeon).", "further relaxations at one charge, in r²SCAN at the searches' cutoff, in our DFT code (109 atoms): 120 s on one H100.", "a stretch of the search for hops, in r²SCAN at the searches' cutoff, in our DFT code (109 atoms): 411 s on one H100."]}